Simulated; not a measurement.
{"formula": "LaAgGa", "space_group": "P-6m2", "property": "relaxed structure and formation energy", "method": {"name": "r²SCAN", "program": "dft", "known_error": "On alloys and other crystals with few anions or none in our tests, it missed measured formation enthalpies by 0.05 eV per atom and volumes by 1.5% on average. Its competing phases and elements may have used any of our builds. Put on one zero, their energies agreed within 0.13 meV per atom in nine of ten, but about one magnetic run in fifty ended in another state."}, "notes": ["A learned potential took the relaxation's first steps, and DFT finished it. No distortion of lower symmetry was looked for, except any that an order of spins or orbitals brings, so the crystal may be unstable against one.", "The hull is built from a list of measured and predicted phases of these elements, in the same method. Most of those were relaxed by a learned potential and then loosely by DFT, which in a few left the potential's cell as it was.", "In our tests the cohesive energies of 22 transition metals missed by 0.4 eV per atom on average, and a compound carries its elements' errors in proportion.", "The states at the Fermi level are averaged over about 0.1 eV.", "A label such as La1 counts that element's sites, in the structure's order.", "The formation energy is relative to double hcp La, fcc Ag and α-Ga."], "structure": {"cell": {"a": 4.708, "c": 7.499}, "sites": [["La", "1a", 0, 0, 0], ["La", "1b", 0, 0, 0.5], ["Ag", "2h", "1/3", "2/3", 0.2445], ["Ga", "2i", "2/3", "1/3", 0.2799]], "relaxed_in": "r²SCAN", "before_relaxation": {"source": "a calculated one from the Alexandria database", "space_group": "P-6m2", "cell": {"a": 4.742, "c": 7.431}, "sites": [["La", "1a", 0, 0, 0], ["La", "1b", 0, 0, 0.5], ["Ag", "2h", "1/3", "2/3", 0.2426], ["Ga", "2i", "2/3", "1/3", 0.2834]]}}, "values": {"formation_energy_eV_per_atom": -0.54, "energy_above_hull_meV_per_atom": 24, "cohesive_energy_eV_per_atom": 3.75, "band_gap_eV": 0.0, "states_at_fermi_level_per_eV_per_atom": 0.43, "unenhanced_sommerfeld_coefficient_mJ_per_K2_per_mol_of_atoms": 1.02, "density_g_per_cm3": 7.3, "volume_Å3_per_atom": 23.99, "magnetic_order": "none", "dimensions_of_bonding": 3, "is_polar": false, "nearest_neighbours_Å": {"Ag–Ga": 2.73, "La–Ga": 3.18, "La–Ag": 3.28}, "neighbours": {"La1": "6 Ag at 3.28 Å, 6 Ga at 3.43 Å and 2 La at 3.75 Å", "La2": "6 Ga at 3.18 Å, 6 Ag at 3.33 Å and 2 La at 3.75 Å", "Ag": "3 Ga at 2.73 Å and 6 La (3 at 3.28 and 3 at 3.33 Å)", "Ga": "3 Ag at 2.73 Å, 6 La (3 at 3.18 and 3 at 3.43 Å) and 1 Ga at 3.30 Å"}, "shortest_distances_of_other_pairs_Å": {"Ag–Ag": 3.67}, "lowest_mixture_of_other_formulas": [{"formula": "LaAg2", "space_group": "Imma", "share_of_atoms": 0.5, "formation_energy_eV_per_atom": -0.3, "structure_is_from": "the Materials Project"}, {"formula": "LaGa2", "space_group": "P6/mmm", "share_of_atoms": 0.5, "formation_energy_eV_per_atom": -0.819, "structure_is_from": "the Materials Project"}], "energy_above_that_mixture_meV_per_atom": 20}, "notes_on_the_results": {"notes": ["The crystal lies 24 meV per atom above another structure of this formula, one built by analogy with a form of CeAgGa, in space group Imm2. That structure has a formation energy of −0.565 eV per atom and 23.6 Å³ per atom, and is listed with 6 atoms in its primitive cell. On its own mesh of k-points, that structure's gap is zero in r²SCAN.", "No lower state came from starting with parallel or opposed spins."]}, "run_times": {"relaxation_and_ground_state": ["The learned potential PET-MAD, first guess at the structure, which DFT may not use (6 atoms): 12 s on 4 vCPUs (AMD EPYC).", "r²SCAN single point, 9 runs (6 atoms): from 8 s (320 k-points, light settings) to 19 s (847 k-points) on 4 vCPUs, summing to 2.1 min.", "r²SCAN single point, 4 runs (12 atoms, spin-polarised, light settings): from 10 s (160 k-points) to 30 s (256 k-points) on 16 vCPUs (AMD EPYC), summing to 65 s.", "r²SCAN relaxation (6 atoms, 320 k-points, 7 steps): 19 s on 4 vCPUs (AMD EPYC).", "r²SCAN single point with band energies (6 atoms, 486 k-points, bands at 138 k-points): 28 s on 4 vCPUs (Intel Xeon).", "Together these used 30 vCPU-minutes."]}}